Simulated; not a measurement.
{"formula": "YSc2Mg9", "space_group": "R-3m", "property": "Bader charges", "method": {"name": "r²SCAN, with Bader's analysis of the density", "program": "our DFT code", "known_error": "In our tests on over 100 crystals, our DFT code's and VASP's mean charges of an element differed by 0.01 e in the median, and by about 0.3 e at most, in perchlorates, where our DFT code's match a calculation with all the electrons."}, "notes": ["Sites are numbered by element in the order of the structure's list, and are given only where an element's atoms differ by 0.05 e or more.", "A Bader charge is not an oxidation state: in a salt it's usually smaller, and in an alloy it also counts how the atoms share the space.", "Our own script averages the atoms' charges, and gives any maximum of the density on a bond between two like atoms of a non-metal or metalloid to those atoms.", "Electrons between the atoms, as in an electride, count as an atom's unless the density has a maximum there."], "caution": "The crystal's structure or ground state is in some doubt; see the notes after the results.", "values": {"mean_charges_e": {"Y": 1.32, "Sc": 1.08, "Mg": 0.52}, "charges_of_unlike_sites_e": {"Mg1": 0.73, "Mg2": 0.16, "Mg3": 0.6}, "mean_basin_volumes_Å3": {"Y": 23.7, "Sc": 19.1, "Mg": 16.7}, "electrons_outside_the_atoms_per_formula_unit": 8.12}, "structure": {"cell": {"a": 5.908, "c": 28.684}, "sites": [["Y", "3a", 0, 0, 0], ["Sc", "6c", 0, 0, 0.1453], ["Mg", "3b", 0, 0, 0.5], ["Mg", "6c", 0, 0, 0.3342], ["Mg", "18h", 0.1636, 0.8364, 0.2472]], "relaxed_in": "r²SCAN", "starting_structure": "a calculated one from the Alexandria database"}, "ground_state": {"method": "r²SCAN", "program": "our DFT code", "energy_above_hull_meV_per_atom": 56, "magnetic_order": "ferromagnetic", "kind_of_order_is_decided_in_this_method": false}, "notes_on_the_results": {"notes": ["The density has maxima away from the nuclei, whose 8.12 electrons per formula unit belong to no atom.", "The basins leave out 27% of the cell, where the density is under 0.001 electrons per bohr³ or belongs to no atom.", "The remaining notes are on the crystal's structure and ground state.", "The magnetic order is undecided, since the lowest states are too close to rank with confidence. DFT often gives a metal weak moments that the real one lacks, so this one's may not be real."]}, "run_times": {"this_property": ["Our DFT code, r²SCAN single point with Bader charges (12 atoms, 392 k-points, spin-polarised): 36 s on 16 vCPUs (AMD EPYC)."]}}